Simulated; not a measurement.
{"formula": "MnP4O12", "space_group": "C2/c", "property": "electric field gradients and quadrupole couplings", "method": {"name": "r²SCAN+U (U = 1.7 eV on Mn)", "program": "dft", "known_error": "In our tests on 74 crystals, none a known magnet or with a U, 83 quadrupole couplings lay typically 10% from the measured ones, but small ones can be far off, and in four salts with nearly degenerate d orbitals Fe's Mössbauer splittings were mostly 1.6 to 3 times too large."}, "notes": ["The gradients are for atoms at rest. Vzz is the tensor's principal value of largest size. A coupling is the size of eQVzz/h, for the isotope's tabulated quadrupole moment Q (Stone, IAEA, INDC(NDS)-0833, 2021). A site's number counts its element's sites in the structure's order.", "The gradients are those of the magnetic state, whose order, uneven filling of the orbitals or slight distortion can give a site a gradient or an asymmetry that the structure's symmetry forbids. Where it makes a site's atoms differ, the largest is given. An NQR line leaves out the hyperfine field of that order, which would split it.", "The remaining notes are on the crystal's structure and ground state.", "In our tests on oxides, the gap in r²SCAN with a U missed measured ones by 0.5 eV on average, and was about as often too wide as too narrow.", "r²SCAN+U can choose the wrong magnetic order, or give one to a crystal that really has none."], "caution": "Some of these results are doubtful; see the notes after them.", "values": {"sites": {"Mn": {"Vzz_1e21_V_per_m2": -3.97, "asymmetry": 0.96, "isotope": "55Mn", "quadrupole_coupling_size_MHz": 31.7, "highest_NQR_line_MHz": 8.43}, "P1": {"Vzz_1e21_V_per_m2": -9.57, "asymmetry": 0.34}, "P2": {"Vzz_1e21_V_per_m2": -4.67, "asymmetry": 0.67}, "O1": {"Vzz_1e21_V_per_m2": 6.84, "asymmetry": 0.12, "isotope": "17O", "quadrupole_coupling_size_MHz": 4.24, "highest_NQR_line_MHz": 1.27}, "O2": {"Vzz_1e21_V_per_m2": 13.3, "asymmetry": 0.3, "isotope": "17O", "quadrupole_coupling_size_MHz": 8.2, "highest_NQR_line_MHz": 2.42}, "O3": {"Vzz_1e21_V_per_m2": 11.0, "asymmetry": 0.66, "isotope": "17O", "quadrupole_coupling_size_MHz": 6.78, "highest_NQR_line_MHz": 1.9}, "O4": {"Vzz_1e21_V_per_m2": 13.9, "asymmetry": 0.31, "isotope": "17O", "quadrupole_coupling_size_MHz": 8.58, "highest_NQR_line_MHz": 2.53}, "O5": {"Vzz_1e21_V_per_m2": 11.2, "asymmetry": 0.5, "isotope": "17O", "quadrupole_coupling_size_MHz": 6.91, "highest_NQR_line_MHz": 1.98}, "O6": {"Vzz_1e21_V_per_m2": 12.3, "asymmetry": 0.14, "isotope": "17O", "quadrupole_coupling_size_MHz": 7.6, "highest_NQR_line_MHz": 2.27}}}, "structure": {"cell": {"a": 11.639, "b": 8.092, "c": 9.482, "beta": 116.45}, "sites": [["Mn", "4c", 0.25, 0.25, 0], ["P", "8f", 0.0031, 0.2424, 0.4695], ["P", "8f", 0.1863, 0.0069, 0.6976], ["O", "8f", 0.0253, 0.3922, 0.4035], ["O", "8f", 0.0647, 0.1003, 0.1654], ["O", "8f", 0.0726, 0.2315, 0.9328], ["O", "8f", 0.1387, 0.1536, 0.5765], ["O", "8f", 0.2192, 0.4035, 0.8342], ["O", "8f", 0.2412, 0.0715, 0.8631]], "relaxed_in": "r²SCAN+U (U = 1.7 eV on Mn)", "starting_structure": "a calculated one from the Alexandria database"}, "ground_state": {"method": "r²SCAN+U", "program": "dft", "energy_above_hull_meV_per_atom": 65, "magnetic_order": "antiferromagnetic"}, "notes_on_the_results": {"notes": ["By Löwdin's projections, Mn's d orbitals hold 4.85 electrons, and dxy + dx²−y² − (dxz + dyz)/2 − dz² is −0.07, with z along the axis of Vzz. These counts move charge from anions to cations, so they compare only between sites with like neighbours, and to about 0.03 electron. A positive imbalance makes Vzz more positive, but uneven p orbitals, which aren't counted, often outweigh it.", "Where the asymmetry is near 1, Vzz's sign and axis say little.", "The remaining notes are on the crystal's structure and ground state.", "The crystal's relaxation began in space group P-1 with 34 atoms in the primitive cell, and ended within 0.03 Å of the higher symmetry of space group C2/c.", "Another structure of this formula, one from the Materials Project in space group Pbcn, lies 33 meV per atom below the crystal."]}, "run_times": {"this_property": ["r²SCAN+U single point with electric field gradients (34 atoms, 112 k-points, spin-polarised): 47 s on 16 vCPUs (AMD EPYC).", "r²SCAN+U single point (34 atoms, 112 k-points, spin-polarised): 2.0 min on 16 vCPUs (Intel Xeon).", "Together these used 45 vCPU-minutes."]}}